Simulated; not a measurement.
{"formula": "InV(BF4)F2", "space_group": "P1", "property": "Bader charges", "method": {"name": "r²SCAN+U+rVV10 (U = 1 eV on V), with Bader's analysis of the density", "program": "our DFT code", "known_error": "In our tests on over 100 crystals, our DFT code's and VASP's mean charges of an element differed by 0.01 e in the median, and by about 0.3 e at most, in perchlorates, where our DFT code's match a calculation with all the electrons."}, "notes": ["Sites are numbered by element in the order of the structure's list, and are given only where an element's atoms differ by 0.05 e or more.", "A Bader charge is not an oxidation state: in a salt it's usually smaller, and in an alloy it also counts how the atoms share the space.", "Our own script averages the atoms' charges, and gives any maximum of the density on a bond between two like atoms of a non-metal or metalloid to those atoms.", "The remaining notes are on the crystal's structure and ground state.", "In our tests on five chlorides and bromides, the gap in r²SCAN with a U was up to 1.5 eV too narrow. We have tested no fluoride, whose gap may be several eV too narrow.", "r²SCAN+U+rVV10 can choose the wrong magnetic order, or give one to a crystal that really has none."], "caution": "The crystal's structure or ground state is in some doubt; see the notes after the results.", "structure": {"cell": {"a": 4.737, "b": 5.446, "c": 5.947, "alpha": 87.36, "beta": 85.99, "gamma": 66.5}, "sites": [["In", "1a", 0, 0, 0], ["V", "1a", 0.2777, 0.299, 0.4148], ["B", "1a", 0.6987, 0.6729, 0.5196], ["F", "1a", 0.0254, 0.0971, 0.358], ["F", "1a", 0.4634, 0.5836, 0.5056], ["F", "1a", 0.4974, 0.2093, 0.1134], ["F", "1a", 0.58, 0.9405, 0.5802], ["F", "1a", 0.8707, 0.6397, 0.3092], ["F", "1a", 0.9098, 0.5139, 0.6762]], "relaxed_in": "r²SCAN+U+rVV10 (U = 1 eV on V)", "starting_structure": "a calculated one from the Alexandria database"}, "values": {"mean_charges_e": {"In": 0.91, "V": 1.63, "B": 2.52, "F": -0.84}, "charges_of_unlike_sites_e": {"F1": -0.79, "F2": -0.86, "F3": -0.81, "F4": -0.86, "F5": -0.86, "F6": -0.86}, "mean_basin_volumes_Å3": {"In": 33.7, "V": 11.5, "B": 1.0, "F": 15.3}}, "ground_state": {"method": "r²SCAN+U+rVV10", "program": "our DFT code", "energy_above_hull_meV_per_atom": 146, "magnetic_order": "ferromagnetic", "kind_of_order_is_decided_in_this_method": false}, "notes_on_the_results": {"notes": ["The remaining notes are on the crystal's structure and ground state.", "The magnetic order is undecided, since the lowest states are too close to rank with confidence."]}, "run_times": {"this_property": ["Our DFT code, r²SCAN+U+rVV10 single point with Bader charges (9 atoms, 288 k-points, spin-polarised): 45 s on 16 vCPUs (AMD EPYC)."]}}